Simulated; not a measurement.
{"formula": "Pd2Be", "space_group": "I4/mmm", "property": "relaxed structure and formation energy", "method": {"name": "r²SCAN", "program": "dft", "known_error": "On alloys and other crystals with few anions or none in our tests, it missed measured formation enthalpies by 0.05 eV per atom and volumes by 1.5% on average. Its competing phases and elements may have used one too. Put on one zero, their energies agreed within 0.13 meV per atom in nine of ten, but about one magnetic run in fifty ended in another state."}, "notes": ["A learned potential took the relaxation's first steps, and DFT finished it. No distortion of lower symmetry was looked for, except any that an order of spins or orbitals brings, so the crystal may be unstable against one.", "The hull is built from a list of measured and predicted phases of these elements, in the same method. Most of those were relaxed by a learned potential and then loosely by DFT, which in a few left the potential's cell as it was.", "In our tests the cohesive energies of 22 transition metals missed by 0.4 eV per atom on average, and a compound carries its elements' errors in proportion.", "The states at the Fermi level are averaged over about 0.1 eV.", "The formation energy is relative to fcc Pd (ferromagnetic in r²SCAN, unlike the real metal; the moments lower it by about 10 meV per atom) and hcp Be."], "caution": "Some of these results are doubtful; see the notes after them.", "values": {"formation_energy_eV_per_atom": -0.496, "energy_above_hull_meV_per_atom": 0, "cohesive_energy_eV_per_atom": 4.5, "band_gap_eV": 0.0, "states_at_fermi_level_per_eV_per_atom": 0.3, "unenhanced_sommerfeld_coefficient_mJ_per_K2_per_mol_of_atoms": 0.71, "density_g_per_cm3": 9.92, "volume_Å3_per_atom": 12.37, "magnetic_order": "none", "dimensions_of_bonding": 3, "is_polar": false, "nearest_neighbours_Å": {"Pd–Be": 2.4}, "neighbours": {"Pd": "4 Be at 2.40 Å and 9 Pd (4 at 2.75, 1 at 2.81 and 4 at 2.85 Å)", "Be": "8 Pd at 2.40 Å and 4 Be at 2.75 Å"}, "lowest_mixture_of_other_formulas": [{"formula": "Pd5Be3", "space_group": "P4/mmm", "share_of_atoms": 0.667, "formation_energy_eV_per_atom": -0.529, "structure_is_from": "Alexandria"}, {"formula": "Pd3Be", "space_group": "Cmcm", "share_of_atoms": 0.333, "formation_energy_eV_per_atom": -0.381, "structure_is_from": "the Materials Project"}], "energy_above_that_mixture_meV_per_atom": -16}, "structure": {"cell": {"a": 2.754, "c": 9.789}, "sites": [["Pd", "4e", 0, 0, 0.3563], ["Be", "2a", 0, 0, 0]], "relaxed_in": "r²SCAN", "before_relaxation": {"source": "a calculated one from the Materials Project", "space_group": "I4/mmm", "cell": {"a": 2.754, "c": 9.828}, "sites": [["Pd", "4e", 0, 0, 0.3561], ["Be", "2a", 0, 0, 0]]}}, "notes_on_the_results": {"notes": ["Learned potentials relaxed some other structures of this formula and put them higher, and DFT didn't calculate them, so one may still be lower. The nearest is in space group Pnma, and is estimated to lie about 55 meV per atom higher.", "The relaxed crystal is itself among the listed phases, one from the Materials Project, and the Materials Project or the COD lists a sample in its space group.", "No lower state came from starting with parallel spins."]}, "run_times": {"relaxation_and_ground_state": ["r²SCAN single point, 4 runs (3 atoms): from 4 s (243 k-points, spin-polarised) to 5 s (972 k-points, spin-polarised, light settings) on 4 vCPUs (AMD EPYC), summing to 18 s.", "r²SCAN relaxation (3 atoms, 1,125 k-points, 7 steps): 7 s on 4 vCPUs (AMD EPYC).", "r²SCAN relaxation (3 atoms, 6,561 k-points, 8 steps): 12 s on 16 vCPUs (AMD EPYC).", "r²SCAN single point with band energies (3 atoms, 1,125 k-points, bands at 544 k-points): 5 s on 4 vCPUs (AMD EPYC).", "Together these used 5.2 vCPU-minutes."]}}